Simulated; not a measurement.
{"formula": "YGaF6", "space_group": "Fm-3m", "property": "phonon spectrum", "method": {"name": "harmonic phonons by finite displacements in r²SCAN", "program": "Our DFT code for the forces and phonopy 4.13 for the interpolation, with our own scripts for the force constants and sums", "known_error": "In our tests of r²SCAN, 11 of 136 crystals with a measured structure had an imaginary mode, and in 7 crystals whose lowest mode was at 20i to 73i cm⁻¹, VASP's lay within 9 cm⁻¹ of it."}, "notes": ["The force constants are from frozen waves at 8 distinct wavevectors, on a superlattice that is at least 22 Å across.", "The LO–TO splitting is from Born charges and ε∞ found by perturbation theory in our DFT code with r²SCAN.", "The zone's boundary is listed only where a wave doubles the cell.", "The dispersion's lines are in the reciprocal axes of the conventional cell, and run from Γ up to the wave that doubles the primitive cell. A point with * is interpolated, which is least sure for the lowest branches, and can make a real mode imaginary. At ζ = 0 the longitudinal modes have their shift for that direction.", "A negative frequency is an imaginary one.", "The remaining notes are on the crystal's structure and ground state.", "The gap of a halide in r²SCAN is typically 25 to 35% too narrow, by our tests."], "caution": "Some of these results are doubtful; see the notes after them.", "values": {"has_imaginary_modes": true, "most_imaginary_frequency_cm-1": -31, "most_imaginary_at": "Γ", "highest_frequency_cm-1": 653, "optical_frequencies_at_gamma_cm-1": [-31, -31, -31, 154, 154, 154, 191, 191, 191, 259, 259, 259, 305, 305, 305, 456, 456, 522, 522, 522, 653], "frequencies_at_zone_boundary_cm-1": {"X": [-30, 53, 53, 92, 119, 119, 159, 168, 168, 179, 179, 183, 222, 222, 264, 322, 322, 357, 456, 519, 520, 520, 568, 636], "L": [60, 71, 71, 124, 124, 139, 170, 182, 182, 189, 189, 201, 240, 240, 272, 274, 274, 310, 439, 439, 534, 534, 639, 646]}, "dispersion_cm-1": {"(ζ, 0, 0)": {"ζ = 0": [-31, -31, -31, 0, 0, 0, 154, 154, 154, 191, 191, 259, 259, 259, 263, 305, 305, 310, 456, 456, 522, 522, 634, 653], "ζ = 1/6*": [-31, -16, -16, 16, 16, 57, 154, 155, 155, 191, 191, 256, 256, 259, 259, 305, 306, 306, 455, 457, 522, 522, 633, 653], "ζ = 1/4*": [-31, 22, 22, 25, 25, 83, 155, 156, 156, 190, 190, 253, 254, 254, 260, 302, 308, 308, 455, 459, 522, 522, 631, 652], "ζ = 1/2": [-30, 39, 39, 71, 71, 145, 157, 161, 161, 187, 187, 207, 241, 241, 261, 310, 315, 315, 456, 475, 521, 521, 616, 647], "ζ = 3/4*": [-30, 49, 49, 104, 104, 131, 158, 167, 167, 179, 182, 182, 228, 228, 263, 320, 320, 340, 456, 499, 520, 520, 590, 639], "ζ = 1": [-30, 53, 53, 92, 119, 119, 159, 168, 168, 179, 179, 183, 222, 222, 264, 322, 322, 357, 456, 519, 520, 520, 568, 636]}, "(ζ, ζ, 0)": {"ζ = 0": [-31, -31, -31, 0, 0, 0, 154, 154, 154, 191, 191, 259, 259, 259, 263, 305, 305, 310, 456, 456, 522, 522, 634, 653], "ζ = 1/4*": [16, 31, 33, 41, 79, 93, 151, 158, 162, 190, 195, 241, 254, 254, 263, 288, 305, 312, 448, 458, 522, 528, 633, 651], "ζ = 1/2": [61, 63, 67, 77, 125, 150, 150, 165, 179, 186, 195, 204, 241, 243, 251, 274, 306, 329, 439, 468, 520, 534, 627, 643], "ζ = 3/4*": [40, 84, 95, 99, 108, 110, 163, 166, 168, 180, 183, 199, 227, 230, 252, 304, 317, 348, 447, 491, 519, 528, 602, 637], "ζ = 1": [-30, 53, 53, 92, 119, 119, 159, 168, 168, 179, 179, 183, 222, 222, 264, 322, 322, 357, 456, 519, 520, 520, 568, 636]}, "(ζ, ζ, ζ)": {"ζ = 0": [-31, -31, -31, 0, 0, 0, 154, 154, 154, 191, 191, 259, 259, 259, 263, 305, 305, 310, 456, 456, 522, 522, 634, 653], "ζ = 1/8*": [-19, -10, -10, 42, 42, 53, 152, 157, 157, 192, 192, 252, 256, 256, 266, 301, 301, 310, 453, 453, 524, 524, 634, 653], "ζ = 1/4": [33, 45, 45, 82, 82, 102, 148, 163, 163, 196, 196, 239, 249, 249, 269, 291, 291, 310, 447, 447, 528, 528, 636, 651], "ζ = 3/8*": [53, 64, 64, 112, 112, 142, 144, 172, 172, 197, 197, 219, 242, 242, 271, 280, 280, 310, 442, 442, 532, 532, 638, 648], "ζ = 1/2": [60, 71, 71, 124, 124, 139, 170, 182, 182, 189, 189, 201, 240, 240, 272, 274, 274, 310, 439, 439, 534, 534, 639, 646]}}, "density_of_states": {"bin_width_cm-1": 40, "percent_of_modes": [2, 9, 9, 8, 17, 8, 8, 8, 4, 0, 0, 7, 2, 8, 1, 5, 3], "percent_imaginary": 0.8}, "mean_frequency_cm-1": null, "zero_point_energy_meV_per_atom": null, "vibrational_entropy_J_per_K_mol_atoms": null, "isochoric_heat_capacity_J_per_K_mol_atoms": null}, "structure": {"cell": {"a": 8.111}, "sites": [["Y", "4a", 0, 0, 0], ["Ga", "4b", 0.5, 0.5, 0.5], ["F", "24e", 0.2675, 0, 0]], "relaxed_in": "r²SCAN", "starting_structure": "a calculated one from the Alexandria database"}, "ground_state": {"method": "r²SCAN", "program": "our DFT code", "energy_above_hull_meV_per_atom": 43, "magnetic_order": "none"}, "notes_on_the_results": {"notes": ["There are imaginary modes at 3 of the 8 wavevectors that were calculated. The lowest calculated mode is 31i cm⁻¹ at Γ. It has 100% of its kinetic energy on F. F moves furthest. So the crystal would distort at 0 K, unless zero-point motion prevents it. Heat can make such a structure stable, which harmonic phonons can't show.", "The optical frequencies at Γ are without the shift of the longitudinal modes, which takes none above the highest.", "The sums over the modes don't count as values, since they need every mode to be real. With every imaginary mode, which is 0.8% of all, taken as a real one of the same size, the sums over the zone give a mean frequency of 269 cm⁻¹, a zero-point energy of 50.1 meV per atom, and at 298 K an entropy of 26.8 and a heat capacity of 21.0 J/(K·mol of atoms). The lowest gap in the spectrum runs from 357 to 439 cm⁻¹."]}, "run_times": {"this_property": ["Our DFT code, r²SCAN single point, 32 runs: from 6 s (8 atoms, 4×4×4 k-mesh) to 40 s (32 atoms, 16 k-points) on 4 vCPUs (AMD EPYC), summing to 14 min.", "Our DFT code, r²SCAN DFPT permittivity and Born charges with their ground state (8 atoms, 4×4×4 k-mesh, further k-points of its own for the field's response): 11 s on 4 vCPUs (AMD EPYC).", "phonopy, phonon spectrum and thermal properties from given force constants (8 atoms): 2 s on 4 vCPUs (Intel Xeon).", "phonopy, phonon density of states from given force constants (8 atoms): 3 s on 4 vCPUs (Intel Xeon).", "phonopy, phonon dispersion from given force constants (8 atoms): 2 s on 4 vCPUs (Intel Xeon).", "Together these used 57 vCPU-minutes."]}}